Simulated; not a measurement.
{"title": "H₂(g) + Cl* → H* + HCl(g), at a surface In atom on InN(10-10)", "sort": "exchange with a surface group", "process": "epitaxy on InN from the vapour, or its doping, pretreatment or contamination", "equation": "H₂(g) + Cl* → H* + HCl(g)", "surface": "InN(10-10): the unreconstructed m-plane. It is clean but for the reacting site. The site is two bonded surface atoms (In and N), of which the first bears Cl and the second H. The step takes place at the first of those two atoms. In the equation, * marks a group on the surface.", "molecules": ["hydrogen"], "series": [{"series": "exchange with a surface group, as the crystal changes (reaction: H₂(g) + Cl* → H* + HCl(g); face: (10-10); cover of the other sites: none; other atom's group: H)", "what_changes": "the crystal", "here": "InN, at a surface In atom"}, {"series": "exchange with a surface group, as the reaction changes (crystal: InN; face: (10-10); cover of the other sites: none; other atom's group: H; at a surface In atom)", "what_changes": "the reaction", "here": "H₂(g) + Cl* → H* + HCl(g)"}, {"series": "exchange with a surface group, as the face changes (reaction: H₂(g) + Cl* → H* + HCl(g); crystal: InN; cover of the other sites: none; other atom's group: H; at a surface In atom)", "what_changes": "the face", "here": "(10-10)"}], "method": {"slab": "The slab has 6 atomic layers, and was built at the bulk's r²SCAN+rVV10 lattice constants. Its lowest two layers are held, as is the underside's ending of H. The top's reconstruction and cover were chosen, and weren't tested against others. For this record DFT relaxed all but the 48 held atoms of the slab's 114 (In₄₈N₄₈H₁₇Cl), in a periodic cell of 14.15 by 11.41 Å at 90° (1.61 nm²) that is 25 Å high.", "dft": "Plane-wave PAW DFT in our DFT code, with a cutoff of 510 eV (around which the plane waves fade out), a 2×2 mesh of k-points shifted from Γ by 0.5 and 0.5 of a step, Gaussian smearing of 0.02 eV and a dipole correction. Each gas is one molecule in a box, at the same cutoff. Structures were converged on r²SCAN+rVV10's own forces, to 0.03 eV/Å unless a doubt says otherwise, by our optimiser, in which a learned potential only chooses the next point. Each energy is then a single point with a search for lower electronic states, magnetic ones included. The values in HSE06-D3(BJ), rev-vdW-DF2 and RPBE are such single points on r²SCAN+rVV10's structures, and not those methods' own minima or saddles. RPBE has no dispersion term, so can put a state that dispersion binds, as it does a large adsorbed molecule, far too high.", "search": "Paths were searched with the potential PET-MAD (PET-MAD-S 1.6, learned from r²SCAN without spin), with D3(BJ) added. From 1 choice of reacting atoms it relaxed 107 poses with the bonds half made, tried to climb from 14 of them to saddles, and drove the bonds from 10 other starts, and found 5 paths, repeats included. 2 of the lowest paths were then tried in DFT. The record gives one that runs downhill from the gas if there is one, and otherwise the lowest, preferring those without side reactions. Each saddle has a negative curvature in DFT, and was followed down on both sides. A lower path, or another reaction altogether, may exist. Any barrier between the gas and the path's start wasn't searched for in DFT.", "zero_point_terms": "They are harmonic, from the vibrations of 8 atoms at and around the reacting bonds, with all the others held. Each is for r²SCAN+rVV10's own states, and needn't suit a method whose value is between others.", "warnings": "The optimiser's points go through the program's interface for dynamics, which can warn of a trajectory's energy whenever the search jumps to an unrelated structure. A real change of electronic state at a given structure shows against its single point, and is then listed as a doubt."}, "known_errors": ["This sort of step hasn't been checked against measurements. Where 17 of our saddles' energies from the gas were set against experiments, mostly for small molecules on silicon and metals, r²SCAN+rVV10 was off by 0.38 eV on average (70% of their mean size), and too low in 16. On the same structures the error was 0.30 eV (55%) in rev-vdW-DF2, 0.28 eV (51%) in RPBE.", "In 94 random steps of this kind, a second search with two to four times the tries found a path more than 0.1 eV lower, or one with no barrier, in 6, where barriers averaged 1.0 eV. Six slower ones hadn't ended, and neither search can find a mechanism that wasn't among its routes.", "On our structures, mostly of non-metals, VASP's single points repeated 133 of r²SCAN+rVV10's barriers to 0.008 eV on average (1% of their mean size), and 159 reaction energies to 0.012 eV (1%). A finer k-mesh moved such values by under 0.01 eV on average (under 1%), and by 0.17 eV at most.", "Energies are electronic ones, extrapolated to no smearing, with no zero-point, thermal or entropy terms and no spin–orbit coupling. They hold for this slab and coverage, and the slab's size wasn't varied for this case."], "doubts": ["Some of these results are doubtful; see the notes after them."], "reacting_bonds": {"site_and_mechanism": "the molecule's H atom bonds to the surface group's Cl atom, and the rest of the molecule stays on the surface", "bonds_to_form": ["H116–Cl114"], "bonds_to_break": ["H115–H116"], "pairs_that_the_search_drew_together": ["H115–In2"], "bonds_free_to_break_or_stay": ["In2–Cl114"]}, "outcome": "One saddle was found on the path. The path's largest rise is from the path's start to the products apart.", "values": [{"quantity": "barrier", "definition": "The energy of the saddle less that of the path's start.", "eV": {"r²SCAN+rVV10": 1.2, "HSE06-D3(BJ)": 1.09, "rev-vdW-DF2": 1.08, "RPBE": 0.93}, "agreement": "The slab's 3 methods with dispersion span 0.12 eV, or 10% of r²SCAN+rVV10's value.", "zero_point_term_to_add_eV": {"r²SCAN+rVV10": -0.01}}, {"quantity": "saddle's energy from the gas", "definition": "The energy of the saddle less that of the reactants apart. It's negative where the saddle lies below the gas's level.", "eV": {"r²SCAN+rVV10": 1.03, "HSE06-D3(BJ)": 0.97, "rev-vdW-DF2": 0.97, "RPBE": 1.04}, "agreement": "The slab's 3 methods with dispersion agree on the sign, and span 0.06 eV, or 6% of r²SCAN+rVV10's value. RPBE, without dispersion, has the same sign as r²SCAN+rVV10.", "zero_point_term_to_add_eV": {"r²SCAN+rVV10": 0.08}}, {"quantity": "reverse barrier", "definition": "The energy of the saddle less that of the path's end.", "eV": {"r²SCAN+rVV10": 0.01, "HSE06-D3(BJ)": 0.02, "rev-vdW-DF2": 0.02, "RPBE": 0.05}, "agreement": "The slab's 3 methods with dispersion span 0.01 eV.", "zero_point_term_to_add_eV": {"r²SCAN+rVV10": 0.0}}, {"quantity": "largest rise", "definition": "Each method's own largest rise from one state to a later one, between the reactants and the products, among the states that it calculated. In r²SCAN+rVV10 it's from the path's start to the products apart.", "eV": {"r²SCAN+rVV10": 1.47, "HSE06-D3(BJ)": 1.4, "rev-vdW-DF2": 1.31, "RPBE": 1.05}, "agreement": "The slab's 3 methods with dispersion span 0.16 eV, or 11% of r²SCAN+rVV10's value.", "zero_point_term_to_add_eV": {"r²SCAN+rVV10": -0.05}}, {"quantity": "adsorption energy", "definition": "The energy of the path's start less that of the reactants apart. It's negative where the gas binds, before it reacts. Only places near the reacting sites were searched.", "eV": {"r²SCAN+rVV10": -0.16, "HSE06-D3(BJ)": -0.12, "rev-vdW-DF2": -0.11, "RPBE": 0.11}, "agreement": "The slab's 3 methods with dispersion agree on the sign, and span 0.05 eV, or 31% of r²SCAN+rVV10's value. RPBE, without dispersion, has the opposite sign to r²SCAN+rVV10.", "zero_point_term_to_add_eV": {"r²SCAN+rVV10": 0.1}}, {"quantity": "reaction energy", "definition": "The energy of the products apart less that of the reactants apart. It's negative where the step releases energy. The surface after was relaxed from this path's end, and may not be in its lowest form.", "eV": {"r²SCAN+rVV10": 1.31, "HSE06-D3(BJ)": 1.29, "rev-vdW-DF2": 1.2, "RPBE": 1.05}, "agreement": "The slab's 3 methods with dispersion agree on the sign, and span 0.11 eV, or 8% of r²SCAN+rVV10's value. RPBE, without dispersion, has the same sign as r²SCAN+rVV10.", "zero_point_term_to_add_eV": {"r²SCAN+rVV10": 0.04}}, {"quantity": "reaction energy before anything leaves", "definition": "The energy of the path's end less that of the reactants apart.", "eV": {"r²SCAN+rVV10": 1.03, "HSE06-D3(BJ)": 0.95, "rev-vdW-DF2": 0.95, "RPBE": 0.99}, "agreement": "The slab's 3 methods with dispersion agree on the sign, and span 0.08 eV, or 8% of r²SCAN+rVV10's value. RPBE, without dispersion, has the same sign as r²SCAN+rVV10.", "zero_point_term_to_add_eV": {"r²SCAN+rVV10": 0.09}}, {"quantity": "desorption energy of what leaves", "definition": "The energy of the products apart less that of the path's end. It includes the surface's relaxation afterwards, and no barrier to it was searched for.", "eV": {"r²SCAN+rVV10": 0.28, "HSE06-D3(BJ)": 0.33, "rev-vdW-DF2": 0.25, "RPBE": 0.06}, "agreement": "The slab's 3 methods with dispersion agree on the sign, and span 0.08 eV, or 29% of r²SCAN+rVV10's value. RPBE, without dispersion, has the same sign as r²SCAN+rVV10.", "zero_point_term_to_add_eV": {"r²SCAN+rVV10": -0.05}}], "rate_constants": {"about": "log₁₀ of rates in s⁻¹ over one saddle at one site, by harmonic transition-state theory. Each takes its method's energies, and r²SCAN+rVV10's quantum vibrations of the atoms that the zero-point terms cover, with those under 50 cm⁻¹ raised to that. The spread is that of the methods with dispersion. It isn't the whole error, since tunnelling, other paths, anharmonic motion and the other atoms' entropy are left out. None is given where a barrier is too low for the theory, or from a molecule that the method binds by under 3kT. They haven't been checked against measurements, and aren't rates of growth or etching.", "tables": [{"of": "From the gas over the saddle. It's for a free site and an ideal gas at 1 Torr, and holds while adsorbed molecules mostly desorb again. None is given where they would mostly fill the site. The products lie above this saddle, so the whole step can be far slower.", "rates": [{"celsius": 400, "log10_per_second": {"r²SCAN+rVV10": -4.2, "HSE06-D3(BJ)": -3.8, "rev-vdW-DF2": -3.8, "RPBE": -4.3}, "spread_in_decades": 0.4}, {"celsius": 550, "log10_per_second": {"r²SCAN+rVV10": -2.8, "HSE06-D3(BJ)": -2.4, "rev-vdW-DF2": -2.4, "RPBE": -2.8}, "spread_in_decades": 0.4}, {"celsius": 700, "log10_per_second": {"r²SCAN+rVV10": -1.8, "HSE06-D3(BJ)": -1.4, "rev-vdW-DF2": -1.4, "RPBE": -1.8}, "spread_in_decades": 0.4}]}]}, "states": {"about": "All of these are r²SCAN+rVV10's, unless a key names another method. An atom's number is its place in the cell, and a bonded neighbour is any atom within about 1.3 times the sum of the covalent radii, which at a saddle can be a mere contact. Energies count from the surface before the step, with any arriving gas far away. An imaginary wavenumber is from DFT's curvature along a direction that the optimiser's model gave, so its size is a lower limit. Stiff vibrations are the harmonic ones above 1300 cm⁻¹, of the atoms around the reacting bonds alone. A slab's gap and edges are those of the whole thin slab at its k-points, surface states and underside included, so they aren't the material's own. Those points omit Γ, so they can overstate even the slab's gap, and serve only to compare states. Where a molecule has no bound empty level, its LUMO is a state of its box. The dipole is the whole cell's, and is positive where its positive end is on top.", "in_order": [{"state": "the surface before the step", "is": "a minimum", "lengths_Å": {"In2–Cl114": 2.37}, "stiff_vibrations_per_cm": [3432], "bonded_neighbours_Å": {"In2": "N23 2.14, N22 2.14, N6 2.17, Cl114 2.37", "Cl114": "In2 2.37"}, "bader_charges_e": {"In2": 1.61, "Cl114": -0.65}, "gap_eV": {"r²SCAN+rVV10": 1.18, "HSE06-D3(BJ)": 1.81}, "band_edges_from_the_vacuum_eV": {"r²SCAN+rVV10": {"highest_filled": -5.78, "lowest_empty": -4.61}, "HSE06-D3(BJ)": {"highest_filled": -6.14, "lowest_empty": -4.33}}, "dipole_e_Å": 0.16}, {"state": "the arriving gas", "is": "a molecule of H₂", "lengths_Å": {"H115–H116": 0.74}, "stiff_vibrations_per_cm": [4431], "bonded_neighbours_Å": {"H115": "H116 0.74", "H116": "H115 0.74"}, "bader_charges_e": {"H115": 0.0, "H116": 0.0}, "homo_lumo_gap_eV": {"r²SCAN+rVV10": 10.91, "HSE06-D3(BJ)": 11.48}}, {"state": "the path's start", "is": "a minimum", "energy_eV": -0.16, "lengths_Å": {"H116–Cl114": 5.11, "H115–H116": 0.76, "H115–In2": 4.35, "In2–Cl114": 2.5}, "stiff_vibrations_per_cm": [3439, 4127], "bonded_neighbours_Å": {"In2": "N23 2.12, N22 2.14, N6 2.16, Cl114 2.50", "Cl114": "In2 2.50, In3 2.85", "H115": "H116 0.76", "H116": "H115 0.76"}, "bader_charges_e": {"In2": 1.59, "Cl114": -0.64, "H115": 0.07, "H116": -0.07, "sum over the atoms from the gas": 0.0}, "gap_eV": {"r²SCAN+rVV10": 1.2, "HSE06-D3(BJ)": 1.84}, "dipole_e_Å": 0.43, "other_bonds_since_the_reactants": "In3–Cl114 formed"}, {"state": "the saddle", "is": "a saddle", "energy_eV": 1.03, "lengths_Å": {"H116–Cl114": 1.32, "H115–H116": 1.54, "H115–In2": 1.76, "In2–Cl114": 3.78}, "angles_deg": {"H115–H116–Cl114": 171, "In2–Cl114–H116": 31}, "imaginary_wavenumber_per_cm": 21, "stiff_vibrations_per_cm": [1640, 2388, 3425], "bonded_neighbours_Å": {"In2": "H115 1.76, N22 2.16, N23 2.16, N6 2.18", "Cl114": "H116 1.32", "H115": "In2 1.76", "H116": "Cl114 1.32"}, "bader_charges_e": {"In2": 1.47, "Cl114": -0.4, "H115": -0.37, "H116": 0.32}, "gap_eV": {"r²SCAN+rVV10": 1.21, "HSE06-D3(BJ)": 1.84}, "dipole_e_Å": 0.28}, {"state": "the path's end", "is": "a minimum", "energy_eV": 1.03, "lengths_Å": {"H116–Cl114": 1.31, "H115–H116": 1.62, "H115–In2": 1.76, "In2–Cl114": 3.92}, "stiff_vibrations_per_cm": [1645, 2455, 3408], "bonded_neighbours_Å": {"In2": "H115 1.76, N22 2.16, N23 2.16, N6 2.18", "Cl114": "H116 1.31", "H115": "In2 1.76", "H116": "Cl114 1.31"}, "bader_charges_e": {"In2": 1.47, "Cl114": -0.39, "H115": -0.37, "H116": 0.32}, "gap_eV": {"r²SCAN+rVV10": 1.21, "HSE06-D3(BJ)": 1.84}, "dipole_e_Å": 0.28}, {"state": "the surface after the step", "is": "a minimum", "lengths_Å": {"H115–In2": 1.73}, "stiff_vibrations_per_cm": [1777, 3433], "bonded_neighbours_Å": {"In2": "H115 1.73, N23 2.18, N22 2.18, N6 2.20", "H115": "In2 1.73"}, "bader_charges_e": {"In2": 1.43, "H115": -0.35}, "gap_eV": {"r²SCAN+rVV10": 1.21, "HSE06-D3(BJ)": 1.84}, "band_edges_from_the_vacuum_eV": {"r²SCAN+rVV10": {"highest_filled": -5.42, "lowest_empty": -4.21}, "HSE06-D3(BJ)": {"highest_filled": -5.77, "lowest_empty": -3.92}}, "dipole_e_Å": 0.5}, {"state": "the leaving gas", "is": "a molecule of HCl", "lengths_Å": {"H116–Cl114": 1.28}, "stiff_vibrations_per_cm": [2971], "bonded_neighbours_Å": {"Cl114": "H116 1.28", "H116": "Cl114 1.28"}, "bader_charges_e": {"Cl114": -0.29, "H116": 0.29}, "homo_lumo_gap_eV": {"r²SCAN+rVV10": 7.77, "HSE06-D3(BJ)": 8.29}}]}, "structures": {"about": "Positions in Å of the reacting groups and the atoms that hold them, with the vacuum along +z. The slab is periodic in its plane, so two bonded atoms may be printed a cell apart. The minima and saddles are r²SCAN+rVV10's.", "the path's start": "In2 5.40 2.79 14.75; In3 8.74 2.95 14.73; N6 5.30 4.94 14.74; N22 3.58 2.15 13.84; N23 7.09 2.12 13.65; Cl114 6.83 2.50 16.79; H115 1.77 1.11 16.48; H116 1.77 1.75 16.88", "the saddle": "In2 5.29 2.76 14.92; In3 8.83 2.99 14.57; N6 5.31 4.94 14.75; N22 3.56 2.15 13.78; N23 7.04 2.15 13.80; Cl114 6.80 4.32 18.01; H115 5.27 2.35 16.62; H116 6.06 3.36 17.47", "the path's end": "In2 5.31 2.78 14.93; In3 8.83 2.98 14.55; N6 5.31 4.95 14.73; N22 3.58 2.15 13.80; N23 7.04 2.15 13.79; Cl114 5.50 4.90 18.22; H115 5.32 2.44 16.65; H116 5.42 3.75 17.59"}, "notes_on_the_results": {"doubts": ["At the saddle none of the step's own bonds is clearly forming or breaking: each is either well beyond a bond's length or little changed by the unstable mode, in which Cl114 moves most. So it's either a very loose saddle or that of another motion on the way, such as a group's turning. Values that rest on it are this path's, and a better path may lie lower."]}, "run_times": ["relaxations with the learned potential PET-MAD and D3(BJ) (114 atoms): 28 s on 8 vCPUs (AMD EPYC).", "search for the step's paths with the learned potential PET-MAD and D3(BJ) (116 atoms): 3,664 s on 16 vCPUs (Intel Xeon).", "r²SCAN+rVV10 relaxation in our DFT code, with the learned potential PET-MAD choosing the steps, 5 runs (114 to 116 atoms): 65 to 287 s each on 16 vCPUs (AMD EPYC, Intel Xeon).", "r²SCAN+rVV10 single point in our DFT code, with a search for lower electronic states, 8 runs (114 to 116 atoms): 153 to 386 s each on 16 vCPUs (AMD EPYC, AMD EPYC 9755, Intel Xeon, Intel Xeon 6975P-C).", "r²SCAN+rVV10 relaxation of a molecule in our DFT code, with the learned potential PET-MAD choosing the steps, 2 runs (2 atoms): 15 to 28 s each on 8 vCPUs (AMD EPYC, Intel Xeon).", "r²SCAN+rVV10 single point of a molecule in our DFT code, with a search for lower electronic states, 2 runs (2 atoms): 18 to 38 s each on 8 vCPUs (AMD EPYC, Intel Xeon).", "r²SCAN+rVV10 search for saddles and their ends in our DFT code, with the learned potential PET-MAD choosing the steps (116 atoms): 5,673 s on 16 vCPUs (Intel Xeon).", "rev-vdW-DF2 single point of a molecule in our DFT code, with a search for lower electronic states, 2 runs (2 atoms): 9 to 33 s each on 8 vCPUs (AMD EPYC, Intel Xeon).", "RPBE single point of a molecule in our DFT code, with a search for lower electronic states, 2 runs (2 atoms): 6 to 17 s each on 8 vCPUs (AMD EPYC, Intel Xeon).", "HSE06-D3(BJ) single point of a molecule in our DFT code, with a search for lower electronic states, 2 runs (2 atoms): 9 to 33 s each on 8 vCPUs (AMD EPYC, Intel Xeon).", "rev-vdW-DF2 single point in our DFT code, with a search for lower electronic states (114 atoms): 286 s on 16 vCPUs (Intel Xeon).", "RPBE single point in our DFT code, with a search for lower electronic states (114 atoms): 315 s on 16 vCPUs (Intel Xeon).", "HSE06-D3(BJ) single point in our DFT code, with a search for lower electronic states (114 atoms): 26 s on one H100.", "rev-vdW-DF2 single points on 4 structures in our DFT code, with a search for lower electronic states (116 atoms): 727 s on 16 vCPUs (Intel Xeon).", "RPBE single points on 4 structures in our DFT code, with a search for lower electronic states (116 atoms): 349 s on 16 vCPUs (AMD EPYC).", "HSE06-D3(BJ) single points on 4 structures in our DFT code, with a search for lower electronic states (116 atoms): 107 s on one H100.", "r²SCAN+rVV10 force constants by finite differences in our DFT code, 5 runs (114 to 116 atoms): 843 to 1,700 s each on 16 vCPUs (AMD EPYC, AMD EPYC 9755, Intel Xeon, Intel Xeon 6975P-C).", "r²SCAN+rVV10 force constants by finite differences in our DFT code, 2 runs (2 atoms): 22 to 66 s each on 8 vCPUs (AMD EPYC, Intel Xeon)."]}